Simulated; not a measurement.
{"conductor": "Rh (fcc)", "boundary": "Σ41 (910)[001] symmetric tilt boundary", "disorientation_deg": 12.7, "series": ["The resistance of grain boundaries in Rh (fcc): symmetric tilt about [001]", "The resistance of the Σ41 (910)[001] symmetric tilt boundary in cubic conductors"], "method": "Landauer transmission at zero bias between two semi-infinite perfect crystals, from plane-wave PAW DFT in our DFT code, in r²SCAN, PBEsol and LAK (the meta-GGA of Lebeda, Aschebrock and Kümmel), all on one structure. The junction's potential comes from a slab of 266 atoms, with about 15 Å or more of each crystal, k-points that span 38 Å or more, a Gaussian smearing of 0.1 eV and no search for lower electronic states. Each crystal's potential comes from a bulk run of its own. The plane waves fade out smoothly around 450 eV in r²SCAN, 360 eV in PBEsol and 570 eV in LAK. The conductance per area, G, is averaged over the electrons' energies at 300 K, with the atoms at rest, and is summed over 164 inequivalent k-points in r²SCAN, which the program refined. With G₁ and G₂ the perfect crystals' ballistic conductances, the specific resistance is 1/G − (1/G₁ + 1/G₂)/2, a formula that takes the arriving electrons' directions to be randomised. 1 fΩ m² is 10⁻¹⁵ Ω m². In r²SCAN, PBEsol and LAK we left out the program's second self-consistent run, at 300 K and on refined k-points.", "structure_found_by": "The clean boundary is flat, ordered and at 0 K. 932 trials on interatomic potentials, ranked by the learned potential PET-MAD, proposed its forms. r²SCAN relaxed the best in a periodic bicrystal, whose boundaries are about 14 Å apart, and this is the lowest that ended soundly, or the simplest that ties with it. It was then set between two perfect crystals at r²SCAN's lattice, which were held at the offset of that bicrystal's grains, and r²SCAN relaxed the 26 Å between them again, in a slab with about 7 Å or more of each.", "tests": "On 15 ordered grain boundaries in 11 conductors, 25 Å of each crystal in the slab changed the resistance by at most 0.5%. Relaxing a region about 10 Å thicker around each of those boundaries changed its resistance by at most 2%. As a second code, SIESTA with TBtrans repeated 200 of our smaller ordered boundaries in PBEsol, on the same structures and by the same formula. Of those, 95 had a guest, and 183 were drawn at random. It gave no result on 2 more. Our DFT code's whole resistance differed from SIESTA's by a median 1.3%, and by at most 20%.", "lab_check": "This method missed its lab check. As a share of what measured polycrystals show for each boundary crossed, which is itself uncertain by up to twofold, the median resistance of clean coincidence boundaries was about 90% in Al, 20% in Cu and 20% in Ni. Against less certain measurements it was about 50% in Au and 80% in Mo. Aluminium's coherent twin resisted 9 times as much as in its one measurement, in each of two programs. Earlier studies by this method missed too, as real boundaries in bulk metals resisted more than the calculated ones.", "results": {"r²SCAN": {"specific_resistance_fOhm_m2": 0.201, "conductance_per_fOhm_m2": 1.61, "perfect_crystal's_ballistic_conductance_per_fOhm_m2": 2.38, "percent_of_channels_reflected": 32.4, "program's_estimate_of_the_k_sum's_error_in_the_conductance_percent": 0.7}, "PBEsol": {"specific_resistance_fOhm_m2": 0.206, "conductance_per_fOhm_m2": 1.589, "perfect_crystal's_ballistic_conductance_per_fOhm_m2": 2.36, "percent_of_channels_reflected": 32.7, "program's_estimate_of_the_k_sum's_error_in_the_conductance_percent": 0.7}, "LAK": {"specific_resistance_fOhm_m2": 0.196, "conductance_per_fOhm_m2": 1.63, "perfect_crystal's_ballistic_conductance_per_fOhm_m2": 2.4, "percent_of_channels_reflected": 32.0, "program's_estimate_of_the_k_sum's_error_in_the_conductance_percent": 0.8}}, "range_across_methods_as_percent_of_their_mean": 4.8, "resistivity_that_one_such_boundary_across_a_line_every_10_nm_would_add_uOhm_cm": {"r²SCAN": 2.01, "PBEsol": 2.06, "LAK": 1.96}, "copper_calculated_likewise": {"boundary": "Σ41 (910)[001] symmetric tilt boundary", "specific_resistance_fOhm_m2": {"r²SCAN": 0.072, "PBEsol": 0.0709, "LAK": 0.0744}, "this_boundary's_over_that": {"r²SCAN": 2.8, "PBEsol": 2.9, "LAK": 2.6}}, "the_boundary": {"about": "In r²SCAN, for the clean boundary in the periodic bicrystal. A bond joins atoms within 3.24 Å. An atom is disturbed if its neighbours lie, as a root mean square, over a tenth of the shortest bond from their places in either grain.", "lattice_constants_A": [3.801, 3.801, 3.801], "energy_J_m2": 1.467, "excess_volume_A3_per_A2": 0.24, "repeat's_area_A2": 65.4, "the_boundary's_plane_is": "no mirror or glide plane", "disturbed_atoms_per_nm2": 21.4, "net_bonds_missing_per_nm2": 13.8, "shortest_distances_A": {"bicrystal": {"Rh–Rh": 2.31}, "bulk": {"Rh–Rh": 2.69}}}, "its_electrons": {"method": "r²SCAN", "percent_reflected_at_0.15_eV_below_the_Fermi_level_at_it_and_0.15_eV_above": [32, 33, 33], "least_and_most_Bader_charge_e": {"between_the_crystals": {"Rh": [-0.03, 0.01]}, "in_the_lower_crystal": {"Rh": 0.0}}}, "structure": {"repeat_in_the_plane_A": [[3.8006, 0.0, 0.0], [0.0, 17.208, 0.0]], "lower_crystal": {"fills_the_heights_below_A": 0.968, "vectors_A": [[-3.8006, 0.0, 0.0], [0.0, -17.208, 0.0], [1.9003, -1.8887, 0.2099]], "atoms_A": [["Rh", 1.9, 0.016, 6.949]]}, "atoms_between_A": [["Rh", 1.9, 1.272, 1.08], ["Rh", 0.0, 16.588, 1.29], ["Rh", 1.9, 14.697, 1.502], ["Rh", 0.0, 12.808, 1.709], ["Rh", 1.9, 10.922, 1.916], ["Rh", 0.0, 9.039, 2.123], ["Rh", 1.9, 7.158, 2.329], ["Rh", 0.0, 5.27, 2.535], ["Rh", 1.9, 3.378, 2.745], ["Rh", 0.0, 1.48, 2.957], ["Rh", 1.9, 16.789, 3.168], ["Rh", 0.0, 14.893, 3.384], ["Rh", 1.9, 13.0, 3.598], ["Rh", 0.0, 11.119, 3.812], ["Rh", 1.9, 9.245, 4.02], ["Rh", 0.0, 7.372, 4.224], ["Rh", 1.9, 5.49, 4.423], ["Rh", 0.0, 3.601, 4.619], ["Rh", 1.9, 1.697, 4.823], ["Rh", 0.0, 16.994, 5.04], ["Rh", 1.9, 15.088, 5.258], ["Rh", 0.0, 13.195, 5.489], ["Rh", 1.9, 11.317, 5.719], ["Rh", 0.0, 9.455, 5.941], ["Rh", 1.9, 7.593, 6.132], ["Rh", 0.0, 5.716, 6.316], ["Rh", 1.9, 3.826, 6.5], ["Rh", 0.0, 1.919, 6.678], ["Rh", 1.9, -0.008, 6.895], ["Rh", 0.0, 15.28, 7.133], ["Rh", 1.9, 13.384, 7.378], ["Rh", 0.0, 11.509, 7.645], ["Rh", 1.9, 9.655, 7.883], ["Rh", 0.0, 7.81, 8.064], ["Rh", 1.9, 5.955, 8.216], ["Rh", 0.0, 4.051, 8.375], ["Rh", 1.9, 2.129, 8.532], ["Rh", 0.0, 0.211, 8.717], ["Rh", 1.9, 15.481, 8.984], ["Rh", 0.0, 13.563, 9.273], ["Rh", 1.9, 11.691, 9.587], ["Rh", 0.0, 9.865, 9.853], ["Rh", 1.9, 8.034, 10.037], ["Rh", 0.0, 6.172, 10.144], ["Rh", 1.9, 4.285, 10.223], ["Rh", 0.0, 2.341, 10.355], ["Rh", 1.9, 0.405, 10.545], ["Rh", 0.0, 15.712, 10.802], ["Rh", 1.9, 13.787, 11.129], ["Rh", 0.0, 11.887, 11.591], ["Rh", 1.9, 10.097, 11.92], ["Rh", 0.0, 8.226, 12.019], ["Rh", 1.9, 6.331, 12.077], ["Rh", 0.0, 4.443, 12.107], ["Rh", 1.9, 2.559, 12.143], ["Rh", 0.0, 0.581, 12.331], ["Rh", 1.9, 15.885, 12.669], ["Rh", 0.0, 14.107, 12.833], ["Rh", 1.9, 12.23, 13.699], ["Rh", 1.9, 0.826, 13.992], ["Rh", 1.9, 4.491, 13.996], ["Rh", 0.0, 2.613, 13.996], ["Rh", 0.0, 6.406, 13.998], ["Rh", 1.9, 8.331, 14.002], ["Rh", 0.0, 10.284, 14.009], ["Rh", 0.0, 13.98, 15.142], ["Rh", 1.9, 15.833, 15.289], ["Rh", 0.0, 0.542, 15.639], ["Rh", 1.9, 2.546, 15.844], ["Rh", 0.0, 4.434, 15.885], ["Rh", 1.9, 6.323, 15.922], ["Rh", 0.0, 8.23, 15.973], ["Rh", 1.9, 10.125, 16.034], ["Rh", 0.0, 11.867, 16.487], ["Rh", 1.9, 13.761, 16.866], ["Rh", 0.0, 15.669, 17.156], ["Rh", 1.9, 0.371, 17.424], ["Rh", 0.0, 2.312, 17.623], ["Rh", 1.9, 4.263, 17.766], ["Rh", 0.0, 6.154, 17.85], ["Rh", 1.9, 8.015, 17.961], ["Rh", 0.0, 9.829, 18.159], ["Rh", 1.9, 11.664, 18.416], ["Rh", 0.0, 13.543, 18.724], ["Rh", 1.9, 15.457, 18.999], ["Rh", 0.0, 0.177, 19.252], ["Rh", 1.9, 2.097, 19.445], ["Rh", 0.0, 4.02, 19.61], ["Rh", 1.9, 5.93, 19.772], ["Rh", 0.0, 7.777, 19.94], ["Rh", 1.9, 9.624, 20.12], ["Rh", 0.0, 11.481, 20.347], ["Rh", 1.9, 13.36, 20.613], ["Rh", 0.0, 15.256, 20.854], ["Rh", 1.9, -0.04, 21.082], ["Rh", 0.0, 1.886, 21.301], ["Rh", 1.9, 3.794, 21.481], ["Rh", 0.0, 5.681, 21.673], ["Rh", 1.9, 7.56, 21.863], ["Rh", 0.0, 9.427, 22.054], ["Rh", 1.9, 11.29, 22.276], ["Rh", 0.0, 13.167, 22.502], ["Rh", 1.9, 15.061, 22.728], ["Rh", 0.0, 16.966, 22.946], ["Rh", 1.9, 1.666, 23.159], ["Rh", 0.0, 3.568, 23.363], ["Rh", 1.9, 5.458, 23.567], ["Rh", 0.0, 7.341, 23.767], ["Rh", 1.9, 9.215, 23.972], ["Rh", 0.0, 11.089, 24.183], ["Rh", 1.9, 12.972, 24.394], ["Rh", 0.0, 14.863, 24.607], ["Rh", 1.9, 16.76, 24.818], ["Rh", 0.0, 1.449, 25.029], ["Rh", 1.9, 3.347, 25.24], ["Rh", 0.0, 5.238, 25.45], ["Rh", 1.9, 7.123, 25.66], ["Rh", 0.0, 9.008, 25.869], ["Rh", 1.9, 10.891, 26.075], ["Rh", 0.0, 12.777, 26.285], ["Rh", 1.9, 14.667, 26.49], ["Rh", 0.0, 16.558, 26.698], ["Rh", 1.9, 1.242, 26.91], ["Rh", 0.0, 3.132, 27.118]], "upper_crystal": {"fills_the_heights_above_A": 27.23, "vectors_A": [[3.8006, 0.0, 0.0], [0.0, 17.208, 0.0], [-1.9003, 1.8887, 0.2099]], "atoms_A": [["Rh", 1.9, 17.192, 21.04]]}}, "run_times": ["r²SCAN relaxation between two leads, in our DFT code (190 atoms): 370 s on 32 vCPUs (AMD EPYC).", "r²SCAN transmission in our DFT code (266 atoms): 288 s on one H100.", "PBEsol transmission in our DFT code (266 atoms): 310 s on one H100.", "LAK transmission in our DFT code (266 atoms): 383 s on one H100."]}